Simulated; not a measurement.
{"formula": "CdTe", "space_group": "P6_422", "property": "point defect", "of": {"defect": "Ag on Cd's site"}, "method": {"name": "r²SCAN+rVV10 supercell at one k-point, searched from several starting structures in PBEsol, corrected for its size, and set against HSE06's band edges", "program": "VASP 6.6.1, with our DFT code for the band edges and the permittivity, and pydefect 0.10.1 for the correction", "known_error": "Twenty-four acceptors' levels were 0.26 eV from measured ones on average, and mostly too deep; formation energies were 0.5 eV off for Schottky and Frenkel pairs, nearly all in halides, and a like calculation of neutral oxygen vacancies was 0.8 eV off."}, "notes": ["Charges from +1 to −3 were calculated, in a supercell of 54 atoms whose images lie 13.0 Å apart. There, at one mean-value k-point, away from Γ, VASP relaxed 15 defect structures with PBEsol, and then, with r²SCAN+rVV10, the best at each charge that the defect held. A relaxation stops, often at its first step in the second functional, once it is predicted to gain under 4 meV more in the first or 8 meV in the second, and that gain is counted. One that runs out of steps may have up to 50 meV left. The size correction (after Kumagai and Oba) uses a static permittivity of 17.2 to 17.9 by axis.", "Where Ag has a partly filled d or f shell, its levels are less sure, since r²SCAN misplaces such a shell.", "Only the nearest neighbours are listed, so longer bonds may be left out.", "The remaining notes are on the crystal's structure and ground state.", "A real form can lie above another if it is made at high pressure or temperature. DFT can also misrank two forms, as r²SCAN puts rutile above anatase, and hcp Co above bcc.", "Without spin–orbit coupling, a narrow gap in r²SCAN+rVV10 of a compound of Sb, Te, Hg or Tl can be too wide as well as too narrow."], "structure": {"cell": {"a": 4.526, "c": 10.426}, "sites": [["Cd", "3c", 0.5, 0, 0], ["Te", "3d", 0.5, 0, 0.5]], "relaxed_in": "r²SCAN+rVV10", "starting_structure": "a calculated one from the Materials Project"}, "values": {"host_band_gap_eV": 0.92, "stable_charges": [0, -1], "transition_levels": [{"charges": "0/-1", "above_valence_band_eV": 0.01, "below_conduction_band_eV": 0.91, "kind": "shallow acceptor"}], "formation_energy_with_fermi_level_at_valence_band_top_eV": {"0": 0.74, "-1": 0.76}, "formation_energy_with_fermi_level_in_mid_gap_eV": 0.3, "growth_for_these_energies": {"favours_the_defect": "most", "chemical_potentials_from_elements_at_0_K_eV": {"Ag": -0.11, "Cd": -0.86}, "in_equilibrium_with": ["solid CdTe₂ (structure by analogy)", "solid Ag₂Te from the Materials Project"]}}, "measured": ["Measured on CdTe (F-43m): defect level above the valence band 108 meV (for Ag, acceptor, substitutional, photoluminescence).", "Measured on CdTe (F-43m): defect level above the valence band 108 meV (for Ag, acceptor).", "Measured on CdTe (F-43m): defect level above the valence band 108 meV (for Ag, substitutional acceptor, photoluminescence).", "Measured on CdTe (F-43m): defect level above the valence band 107.5 meV, or 0.1075 eV (for Ag, acceptor, substitutional on Cd site, photoluminescence).", "Measured on CdTe (F-43m): defect level above the valence band 108 meV, or 0.108 eV (for Ag, acceptor, substitutional, photoluminescence)."], "ground_state": {"method": "r²SCAN+rVV10", "program": "our DFT code", "energy_above_hull_meV_per_atom": 72, "magnetic_order": "none"}, "notes_on_the_results": {"notes": ["Aligned by the mean electrostatic potential, HSE06's valence-band top lies 0.20 eV below r²SCAN+rVV10's, and its conduction-band bottom 0.10 eV above r²SCAN+rVV10's, whose gap is 0.62 eV with the supercell's settings. These values leave out spin–orbit coupling, which narrows the ground state's gap by 0.09 eV. Unless it is said below, a deep level stays put while those edges move, so its depth changes by that edge's shift.", "The level (0/−1) is shallow: no deeper state of its hole was found by a search that began in PBEsol, and a hydrogen-like model with a calculated band mass of 0.32 free-electron masses binds it by roughly 0.014 eV.", "At a charge of −1, it has 4 Te at 2.78 Å, where Cd had 4 Te at 2.85 Å.", "With the Fermi level less than 0.16 eV below the conduction-band bottom its energy is below zero, so it would form until it had pushed the Fermi level back.", "The remaining notes are on the crystal's structure and ground state.", "The crystal's relaxation began in space group P3_121 with 6 atoms in the primitive cell, and ended within 0.03 Å of the higher symmetry of space group P6_422.", "The crystal lies 72 meV per atom above another structure of this formula, a measured one (COD 9008840) in space group F-43m."]}, "run_times": {"this_property": ["Our DFT code, r²SCAN single point, 2 runs (6 atoms): 9 s (75 k-points) and 12 s (243 k-points) on 4 vCPUs (AMD EPYC).", "Our DFT code, r²SCAN single point with band energies, 2 runs (6 atoms, 144 k-points): 11 s (bands at 6 k-points) and 19 s (bands at 70 k-points) on 4 vCPUs (AMD EPYC).", "Our DFT code, HSE06 single point with band energies (6 atoms, 72 k-points, bands at 1 k-point): 45 s on 16 vCPUs (AMD EPYC).", "Our DFT code, r²SCAN single point with band energies (6 atoms, 144 k-points, bands at 4 k-points): 11 s on 4 vCPUs (AMD EPYC).", "Our DFT code, r²SCAN DFPT Γ-point phonons, permittivity and Born charges with their ground state (6 atoms, 144 k-points, further k-points of its own for the field's response): 56 s on 16 vCPUs (AMD EPYC).", "pydefect, finite-size charge corrections, 14 runs: 2 to 3 s each on 4 vCPUs (AMD EPYC), summing to 37 s.", "Its runs, timed or not, include those on the perfect crystal, and any on an element, but not those behind its hull of competing phases."]}}